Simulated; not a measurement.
{"formula": "Au", "space_group": "Fm-3m", "property": "relaxed structure and ground state", "method": {"name": "AM05", "program": "VASP 6.6.1", "in_general": "The crystal is relaxed with density functional theory in VASP, a plane-wave PAW code, using AM05, a GGA functional, with spin. DFT starts from a learned potential's guess (PET-MAD or PET-OMat) where that lies near the starting structure, and from the starting structure too where the guess goes far. A few collinear magnetic orders are tried wherever a moment survives, and the relaxation keeps the starting symmetry unless such an order lowers it. All this is at 0 K, for perfectly ordered crystals, without zero-point energy, spin–orbit coupling, a Hubbard U or long-range dispersion forces. VASP gives the energies, forces and stresses, and our own optimiser moves the atoms and the cell, with the stress corrected for the finite cutoff."}, "values": {"volume_Å3_per_atom": 16.96, "density_g_per_cm3": 19.28, "formation_energy_eV_per_atom": 0.0, "band_gap_eV": 0.0, "magnetic_order": "none"}, "structure": {"cell": {"a": 4.079}, "sites": [["Au", "4a", 0, 0, 0]], "relaxed_in": "AM05", "starting_structure": "a measured one from the Crystallography Open Database", "before_relaxation": {"space_group": "Fm-3m", "cell": {"a": 4.072}, "sites": [["Au", "4a", 0, 0, 0]]}}, "measured": ["Measured at 293 K: a = 4.072 Å (Suh et al., Journal of Materials Science, 1988; COD 9013035). The relaxed volume is 0.5% larger."], "notes_on_the_results": {"notes": ["Relaxed Au: space group Fm-3m, 1 atom in the primitive cell, 16.96 Å³ per atom, 19.28 g/cm³", "Neighbours: Au has 12 Au at 2.88 Å [cuboctahedron].", "Formation energy: 0.000 eV per atom, from fcc Au (space group Fm-3m).", "Magnetism: no moments. No lower state came from starting with parallel spins.", "Band gap (AM05): none, so it is a metal. The density of states at the Fermi level, averaged over about 0.1 eV, is 0.28 per eV per atom."]}, "run_times": {"this_calculation": ["VASP, AM05 single point, 3 runs (1 atom, light settings): from 8 s (13×13×13 k-mesh) to 11 s (13×13×13 k-mesh, spin-polarised) on 16 vCPUs (AMD EPYC), summing to 30 s.", "The learned potential PET-OMat, finite-difference Hessian to precondition DFT's relaxation, 2 runs (1 atom): 9 s each on 4 vCPUs (AMD EPYC).", "VASP, AM05 relaxation, 2 runs (1 atom): 26 s (18×18×18 k-mesh, 3 steps) and 30 s (14×14×14 k-mesh, 4 steps) on 16 vCPUs (AMD EPYC).", "VASP, AM05 single point with band energies (1 atom, 14×14×14 k-mesh, bands at 199 k-points): 12 s on 16 vCPUs (Intel Xeon).", "Together these used 27 vCPU-minutes."]}}